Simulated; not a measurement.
{"formula": "Na2Mg2NiH6", "space_group": "Pnma", "property": "point defect", "of": {"defect": "Na vacancy", "site": ["Na", "4c", 0.3287, 0.25, 0.5648]}, "method": {"name": "HSE06 supercell at one k-point, with the atoms held where r²SCAN left them after a search in PBEsol, and corrected for its size", "program": "VASP 6.6.1, with our DFT code for the band gap and the permittivities, and pydefect 0.10.1 for the correction"}, "notes": ["Charges from +3 to −1 were calculated, in a supercell of 88 atoms whose images lie 9.9 Å apart. There, at one mean-value k-point, away from Γ, VASP relaxed twelve defect structures with PBEsol, and then, with r²SCAN, the best at each charge that the defect held. A relaxation stops, often at its first step in the second functional, once it is predicted to gain under 4 meV more in the first or 8 meV in the second, and that gain is counted. One that runs out of steps may have up to 50 meV left. The size correction (after Kumagai and Oba) uses a static permittivity of 8.9 to 15.4 by axis. Of two sites it is on the one that is lowest at a charge of +1, by 0.33 eV in PBEsol. Its other charges were started only there, and on another site its levels may differ.", "In such a compound of Ni, HSE06's gap may be too wide as well as too narrow, and the levels' depths err with it.", "The remaining notes are on the crystal's structure and ground state.", "The gap in r²SCAN is typically 20 to 30% too narrow, by our tests."], "caution": "Some of these results are doubtful; see the notes after them.", "structure": {"cell": {"a": 11.311, "b": 8.36, "c": 5.345}, "sites": [["Na", "4c", 0.1063, 0.25, 0.0447], ["Na", "4c", 0.3287, 0.25, 0.5648], ["Mg", "8d", 0.1272, 0.5077, 0.5635], ["Ni", "4c", 0.4998, 0.25, 0.9443], ["H", "4c", 0.132, 0.25, 0.4731], ["H", "4c", 0.4088, 0.25, 0.1653], ["H", "8d", 0.0217, 0.6035, 0.2664], ["H", "8d", 0.2234, 0.4843, 0.8711]], "relaxed_in": "r²SCAN", "starting_structure": "a measured one from the Crystallography Open Database"}, "values": {"host_band_gap_eV": 2.6, "stable_charges": [0, -1], "transition_levels": [{"charges": "0/-1", "above_valence_band_eV": null, "below_conduction_band_eV": null}]}, "ground_state": {"method": "r²SCAN", "program": "our DFT code", "energy_above_hull_meV_per_atom": 0, "magnetic_order": "none"}, "notes_on_the_results": {"notes": ["VASP then ran HSE06 on two of the defect's structures and on the perfect cell, with the atoms held. Those are the states that were stable in r²SCAN or might become so, and the hybrid hasn't tested any other charge. The valence-band top is the perfect cell's highest level, moved by r²SCAN's step from its k-point to the true top, and the gap of 2.6 eV is HSE06's by our DFT code.", "A carrier is widely spread in the hybrid. In so small a cell its exchange with itself and the size correction then make its level too deep, so that isn't settled. In our tests such acceptors came out 0.15 to 0.35 eV deeper than measured.", "As the Fermi level rises through the gap, the defect's charge goes from 0 to −1. (0/−1) isn't settled, and came out 0.42 eV above the valence-band top and 2.18 eV below the conduction-band bottom. No positive state was found to be stable in the gap.", "Counting from the valence-band top, the study from r²SCAN's energies, in the same gap, has (0/−1) shallow, about 0.099 eV from the valence-band top by a hydrogen-like model.", "At a charge of 0, with one unpaired electron and 92% of the atoms' spin on four Ni, its 6 nearest H (at first 2.28 to 2.52 Å away) move by up to 0.3 Å outwards. At a charge of −1, its 6 nearest H (at first 2.28 to 2.52 Å away) move by up to 0.2 Å outwards.", "At a charge of 0 a carrier has a wide orbital, which in so small a cell gains up to 0.13 eV too much by exchange with itself, so it may be bound that much less."], "on_the_method": {"known_error": "This sort of defect wasn't checked systematically, but donors' levels deeper than 0.1 eV were 0.3 eV from measured ones on average, and anion vacancies' 0.5 eV."}}, "run_times": {"this_property": ["Our DFT code, r²SCAN single point (44 atoms, 24 k-points): 22 s on 4 vCPUs (AMD EPYC).", "Our DFT code, HSE06 single point with band energies (44 atoms, 30 k-points, bands at 3 k-points): 2.3 min on 32 vCPUs (AMD EPYC).", "Our DFT code, r²SCAN single point with band energies (44 atoms, 54 k-points, bands at 4 k-points): 10 s on 16 vCPUs (AMD EPYC).", "Our DFT code, r²SCAN DFPT Γ-point phonons, permittivity and Born charges with their ground state (44 atoms, 36 k-points, further k-points of its own for the field's response): 2.5 min on 16 vCPUs (AMD EPYC).", "pydefect, finite-size charge corrections, 13 runs: 2 to 5 s each on 4 vCPUs, summing to 33 s.", "Its runs, timed or not, include those on the perfect crystal, and the semilocal search for the defect's structures."]}}